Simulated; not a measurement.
{"material": "amorphous Mg₀.₇Y₀.₃O₁.₁₅ on 4H-SiC", "family": "amorphous insulators on GaN and silicon carbide", "design": {"channel": "4H-SiC", "host": "Mg", "guest": "Y", "share": 0.3, "nitrogen": 0}, "what": "one periodic stack of amorphous Mg₀.₇Y₀.₃O₁.₁₅ and 4H-SiC(0001), with two interfaces", "formula": "Mg37Y16C120H24O73Si120", "method": "Quenched from the melt with the learned potential PET-MAD, and partly relaxed in r²SCAN with the channel's inner planes held. The barriers use this stack's line-up, HSE06 edges for the channel, and dielectric-dependent PBE0 edges for the vibrating glass. The channel is two mirrored halves, whose backs are capped with hydrogen and face each other across a gap.", "check_against_measurements": {"summary": "Barriers for holes were compared with 18 photoemission values from three groups, mostly of simple oxides on GaN. A change of insulator within one group's values was 0.63 eV off, against 1.03 eV for predicting no change, but among the metal oxides alone it was hardly better than predicting no change. Barriers for electrons failed the same check (1.6 eV off, no better than no change), and oxynitrides, the interface's own dipole and the other properties are unchecked.", "properties": {"barrier for holes": {"bar": "missed, with an error in a change of 0.63 eV, where 0.5 was allowed and predicting no change gives 1.03", "least_change_taken_as_resolved": "0.65 eV"}}, "failed": {"barrier for electrons": "an error in a change of 1.63 eV, against a bar of 0.50 and 1.60 for predicting no change"}}, "known_limit": "Against 12 measured cases on GaN and SiC, ten of this method's conduction edges were within about 0.8 eV, as often high as low. MgO's was about 3 eV too low, and that of an oxide of Al and Ti 1.5 eV too high. So a change in the barrier for electrons between insulators was no better than predicting none.", "caveats": ["By our own rule, a cell is partly crystallised if its cations' strongest Bragg peak is over half a perfect crystal's. Glassy ones have 0.15 to 0.4 of it, and some lie between.", "The hybrid's gaps of these glasses can miss those of real films by about 2 eV either way. Silica's is 9.9 eV against a measured 8.9 (Afanas'ev and Stesmans, 2000), and MgO's barriers on GaN are 2.3 eV for holes and 0.1 for electrons, against a measured 1.2 and 2.8 (Supardan and colleagues, 2019)."], "why_null": "On GaN, this method put the conduction edge about 3 eV too low for MgO, and 1.5 eV too high for an oxide of Al and Ti, so it gives no barrier for electrons for insulators like those.", "quench_ps": 14.1, "partly_crystallised": false, "strongest_bragg_peak_of_the_cations": 0.241, "barriers_ev": {"electrons": null, "holes": 2.785}, "r2scan_gap_at_one_k_point_ev": 2.364, "largest_force_left_ev_angstrom": 0.034, "structure_from_learned_potential": {"lattice_angstrom": [[9.228, 5.328, 0.0], [-9.228, 5.328, 0.0], [0.0, 0.0, 46.011]], "sites_fractional": [["Si", 0.003, 0.5101, 0.5957], ["Si", 0.1675, 0.8412, 0.5952], ["Si", 0.0039, 0.0102, 0.5948], ["Si", 0.1698, 0.342, 0.5956], ["Si", 0.3335, 0.6763, 0.5957], ["Si", 0.3372, 0.1744, 0.5951], ["Si", 0.5021, 0.5093, 0.5964], ["Si", 0.6692, 0.8463, 0.5967], ["Si", 0.5016, 0.0093, 0.5968], ["Si", 0.6753, 0.3417, 0.5968], ["Si", 0.8381, 0.6774, 0.596], ["Si", 0.8388, 0.1768, 0.5954], ["C", 0.1681, 0.675, 0.5816], ["C", 0.3355, 0.007, 0.582], ["C", 0.1709, 0.1751, 0.5817], ["C", 0.3363, 0.5085, 0.5824], ["C", 0.5021, 0.842, 0.5827], ["C", 0.5056, 0.342, 0.5833], ["C", 0.6687, 0.6761, 0.5833], ["C", 0.8361, 0.008, 0.582], ["C", 0.6697, 0.1734, 0.5826], ["C", 0.8359, 0.5086, 0.5822], ["C", 0.0025, 0.8422, 0.5816], ["C", 0.0038, 0.3425, 0.582], ["Si", 0.1667, 0.6678, 0.5408], ["Si", 0.3337, 0.0009, 0.5409], ["Si", 0.1673, 0.1679, 0.5407], ["Si", 0.3338, 0.5014, 0.5411], ["Si", 0.5004, 0.8349, 0.5413], ["Si", 0.5013, 0.335, 0.5414], ["Si", 0.6667, 0.6683, 0.5414], ["Si", 0.8334, 0.001, 0.5409], ["Si", 0.667, 0.1677, 0.5412], ["Si", 0.8335, 0.5013, 0.5411], ["Si", 0.0003, 0.8345, 0.5408], ["Si", 0.0006, 0.3349, 0.5409], ["C", 0.1667, 0.5, 0.5273], ["C", 0.3333, 0.8333, 0.5273], ["C", 0.1667, 1.0, 0.5273], ["C", 0.3333, 0.3333, 0.5273], ["C", 0.5, 0.6667, 0.5273], ["C", 0.5, 0.1667, 0.5273], ["C", 0.6667, 0.5, 0.5273], ["C", 0.8333, 0.8333, 0.5273], ["C", 0.6667, 1.0, 0.5273], ["C", 0.8333, 0.3333, 0.5273], ["C", 0.0, 0.6667, 0.5273], ["C", 0.0, 0.1667, 0.5273], ["Si", 0.1667, 0.5, 0.4862], ["Si", 0.3333, 0.8333, 0.4862], ["Si", 0.1667, 1.0, 0.4862], ["Si", 0.3333, 0.3333, 0.4862], ["Si", 0.5, 0.6667, 0.4862], ["Si", 0.5, 0.1667, 0.4862], ["Si", 0.6667, 0.5, 0.4862], ["Si", 0.8333, 0.8333, 0.4862], ["Si", 0.6667, 1.0, 0.4862], ["Si", 0.8333, 0.3333, 0.4862], ["Si", 0.0, 0.6667, 0.4862], ["Si", 0.0, 0.1667, 0.4862], ["C", 0.1667, 0.6667, 0.4725], ["C", 0.3333, 0.0, 0.4725], ["C", 0.1667, 0.1667, 0.4725], ["C", 0.3333, 0.5, 0.4725], ["C", 0.5, 0.8333, 0.4725], ["C", 0.5, 0.3333, 0.4725], ["C", 0.6667, 0.6667, 0.4725], ["C", 0.8333, 0.0, 0.4725], ["C", 0.6667, 0.1667, 0.4725], ["C", 0.8333, 0.5, 0.4725], ["C", 0.0, 0.8333, 0.4725], ["C", 0.0, 0.3333, 0.4725], ["Si", 0.1667, 0.6667, 0.4314], ["Si", 0.3333, 0.0, 0.4314], ["Si", 0.1667, 0.1667, 0.4314], ["Si", 0.3333, 0.5, 0.4314], ["Si", 0.5, 0.8333, 0.4314], ["Si", 0.5, 0.3333, 0.4314], ["Si", 0.6667, 0.6667, 0.4314], ["Si", 0.8333, 0.0, 0.4314], ["Si", 0.6667, 0.1667, 0.4314], ["Si", 0.8333, 0.5, 0.4314], ["Si", 0.0, 0.8333, 0.4314], ["Si", 0.0, 0.3333, 0.4314], ["C", 1.0, 0.5, 0.4179], ["C", 0.1667, 0.8333, 0.4179], ["C", 0.0, 0.0, 0.4179], ["C", 0.1667, 0.3333, 0.4179], ["C", 0.3333, 0.6667, 0.4179], ["C", 0.3333, 0.1667, 0.4179], ["C", 0.5, 0.5, 0.4179], ["C", 0.6667, 0.8333, 0.4179], ["C", 0.5, 1.0, 0.4179], ["C", 0.6667, 0.3333, 0.4179], ["C", 0.8333, 0.6667, 0.4179], ["C", 0.8333, 0.1667, 0.4179], ["Si", 1.0, 0.5, 0.3767], ["Si", 0.1667, 0.8333, 0.3767], ["Si", 0.0, 0.0, 0.3767], ["Si", 0.1667, 0.3333, 0.3767], ["Si", 0.3333, 0.6667, 0.3767], ["Si", 0.3333, 0.1667, 0.3767], ["Si", 0.5, 0.5, 0.3767], ["Si", 0.6667, 0.8333, 0.3767], ["Si", 0.5, 1.0, 0.3767], ["Si", 0.6667, 0.3333, 0.3767], ["Si", 0.8333, 0.6667, 0.3767], ["Si", 0.8333, 0.1667, 0.3767], ["C", 0.1667, 0.6667, 0.363], ["C", 0.3333, 0.0, 0.363], ["C", 0.1667, 0.1667, 0.363], ["C", 0.3333, 0.5, 0.363], ["C", 0.5, 0.8333, 0.363], ["C", 0.5, 0.3333, 0.363], ["C", 0.6667, 0.6667, 0.363], ["C", 0.8333, 0.0, 0.363], ["C", 0.6667, 0.1667, 0.363], ["C", 0.8333, 0.5, 0.363], ["C", 0.0, 0.8333, 0.363], ["C", 0.0, 0.3333, 0.363], ["H", 0.1667, 0.6667, 0.3397], ["H", 0.3333, 0.0, 0.3397], ["H", 0.1667, 0.1667, 0.3397], ["H", 0.3333, 0.5, 0.3397], ["H", 0.5, 0.8333, 0.3397], ["H", 0.5, 0.3333, 0.3397], ["H", 0.6667, 0.6667, 0.3397], ["H", 0.8333, 0.0, 0.3397], ["H", 0.6667, 0.1667, 0.3397], ["H", 0.8333, 0.5, 0.3397], ["H", 0.0, 0.8333, 0.3397], ["H", 0.0, 0.3333, 0.3397], ["Si", 0.0035, 0.5013, 0.0004], ["Si", 0.1739, 0.8339, 0.9998], ["Si", 0.9994, 0.0028, 0.0012], ["Si", 0.1682, 0.3324, 0.0001], ["Si", 0.3335, 0.6642, 0.0012], ["Si", 0.3343, 0.1675, 0.9984], ["Si", 0.503, 0.4993, 0.9996], ["Si", 0.6659, 0.8291, 0.0002], ["Si", 0.5013, 0.999, 0.9984], ["Si", 0.6682, 0.3319, 0.0], ["Si", 0.8337, 0.6654, 0.9996], ["Si", 0.8319, 0.1643, 0.9996], ["C", 0.1687, 0.6672, 0.0143], ["C", 0.3371, 0.0022, 0.0127], ["C", 0.169, 0.1667, 0.0137], ["C", 0.3358, 0.4986, 0.0137], ["C", 0.5002, 0.8335, 0.0134], ["C", 0.5013, 0.3322, 0.013], ["C", 0.6682, 0.6647, 0.0138], ["C", 0.8313, 0.9987, 0.0139], ["C", 0.6661, 0.165, 0.013], ["C", 0.8341, 0.4993, 0.0133], ["C", 0.003, 0.8335, 0.0122], ["C", 0.9998, 0.3313, 0.0135], ["Si", 0.167, 0.6669, 0.0551], ["Si", 0.3343, 0.0006, 0.0543], ["Si", 0.1674, 0.1669, 0.0547], ["Si", 0.3339, 0.4997, 0.0548], ["Si", 0.5, 0.8338, 0.0546], ["Si", 0.5, 0.3331, 0.0545], ["Si", 0.6668, 0.6662, 0.0548], ["Si", 0.8328, 1.0, 0.0549], ["Si", 0.6663, 0.1661, 0.0545], ["Si", 0.8331, 0.4998, 0.0546], ["Si", 0.0005, 0.8332, 0.0543], ["Si", 0.9998, 0.3327, 0.0546], ["C", 0.1667, 0.5, 0.0683], ["C", 0.3333, 0.8333, 0.0683], ["C", 0.1667, 1.0, 0.0683], ["C", 0.3333, 0.3333, 0.0683], ["C", 0.5, 0.6667, 0.0683], ["C", 0.5, 0.1667, 0.0683], ["C", 0.6667, 0.5, 0.0683], ["C", 0.8333, 0.8333, 0.0683], ["C", 0.6667, 1.0, 0.0683], ["C", 0.8333, 0.3333, 0.0683], ["C", 0.0, 0.6667, 0.0683], ["C", 0.0, 0.1667, 0.0683], ["Si", 0.1667, 0.5, 0.1094], ["Si", 0.3333, 0.8333, 0.1094], ["Si", 0.1667, 1.0, 0.1094], ["Si", 0.3333, 0.3333, 0.1094], ["Si", 0.5, 0.6667, 0.1094], ["Si", 0.5, 0.1667, 0.1094], ["Si", 0.6667, 0.5, 0.1094], ["Si", 0.8333, 0.8333, 0.1094], ["Si", 0.6667, 1.0, 0.1094], ["Si", 0.8333, 0.3333, 0.1094], ["Si", 0.0, 0.6667, 0.1094], ["Si", 0.0, 0.1667, 0.1094], ["C", 0.1667, 0.6667, 0.1232], ["C", 0.3333, 0.0, 0.1232], ["C", 0.1667, 0.1667, 0.1232], ["C", 0.3333, 0.5, 0.1232], ["C", 0.5, 0.8333, 0.1232], ["C", 0.5, 0.3333, 0.1232], ["C", 0.6667, 0.6667, 0.1232], ["C", 0.8333, 0.0, 0.1232], ["C", 0.6667, 0.1667, 0.1232], ["C", 0.8333, 0.5, 0.1232], ["C", 0.0, 0.8333, 0.1232], ["C", 0.0, 0.3333, 0.1232], ["Si", 0.1667, 0.6667, 0.1642], ["Si", 0.3333, 0.0, 0.1642], ["Si", 0.1667, 0.1667, 0.1642], ["Si", 0.3333, 0.5, 0.1642], ["Si", 0.5, 0.8333, 0.1642], ["Si", 0.5, 0.3333, 0.1642], ["Si", 0.6667, 0.6667, 0.1642], ["Si", 0.8333, 0.0, 0.1642], ["Si", 0.6667, 0.1667, 0.1642], ["Si", 0.8333, 0.5, 0.1642], ["Si", 0.0, 0.8333, 0.1642], ["Si", 0.0, 0.3333, 0.1642], ["C", 1.0, 0.5, 0.1777], ["C", 0.1667, 0.8333, 0.1777], ["C", 0.0, 0.0, 0.1777], ["C", 0.1667, 0.3333, 0.1777], ["C", 0.3333, 0.6667, 0.1777], ["C", 0.3333, 0.1667, 0.1777], ["C", 0.5, 0.5, 0.1777], ["C", 0.6667, 0.8333, 0.1777], ["C", 0.5, 1.0, 0.1777], ["C", 0.6667, 0.3333, 0.1777], ["C", 0.8333, 0.6667, 0.1777], ["C", 0.8333, 0.1667, 0.1777], ["Si", 1.0, 0.5, 0.2189], ["Si", 0.1667, 0.8333, 0.2189], ["Si", 0.0, 0.0, 0.2189], ["Si", 0.1667, 0.3333, 0.2189], ["Si", 0.3333, 0.6667, 0.2189], ["Si", 0.3333, 0.1667, 0.2189], ["Si", 0.5, 0.5, 0.2189], ["Si", 0.6667, 0.8333, 0.2189], ["Si", 0.5, 1.0, 0.2189], ["Si", 0.6667, 0.3333, 0.2189], ["Si", 0.8333, 0.6667, 0.2189], ["Si", 0.8333, 0.1667, 0.2189], ["C", 0.1667, 0.6667, 0.2326], ["C", 0.3333, 0.0, 0.2326], ["C", 0.1667, 0.1667, 0.2326], ["C", 0.3333, 0.5, 0.2326], ["C", 0.5, 0.8333, 0.2326], ["C", 0.5, 0.3333, 0.2326], ["C", 0.6667, 0.6667, 0.2326], ["C", 0.8333, 0.0, 0.2326], ["C", 0.6667, 0.1667, 0.2326], ["C", 0.8333, 0.5, 0.2326], ["C", 0.0, 0.8333, 0.2326], ["C", 0.0, 0.3333, 0.2326], ["H", 0.1667, 0.6667, 0.2559], ["H", 0.3333, 0.0, 0.2559], ["H", 0.1667, 0.1667, 0.2559], ["H", 0.3333, 0.5, 0.2559], ["H", 0.5, 0.8333, 0.2559], ["H", 0.5, 0.3333, 0.2559], ["H", 0.6667, 0.6667, 0.2559], ["H", 0.8333, 0.0, 0.2559], ["H", 0.6667, 0.1667, 0.2559], ["H", 0.8333, 0.5, 0.2559], ["H", 0.0, 0.8333, 0.2559], ["H", 0.0, 0.3333, 0.2559], ["Mg", 0.1812, 0.1841, 0.6525], ["O", 0.5886, 0.6728, 0.8663], ["O", 0.5931, 0.1373, 0.8932], ["Y", 0.6212, 0.1791, 0.7284], ["Mg", 0.8798, 0.14, 0.7272], ["O", 0.5199, 0.3786, 0.9121], ["O", 0.4997, 0.806, 0.917], ["O", 0.8224, 0.1584, 0.9634], ["O", 0.1333, 0.151, 0.9127], ["O", 0.2627, 0.4779, 0.8521], ["Y", 0.1126, 0.9932, 0.8297], ["Mg", 0.9057, 0.3367, 0.7728], ["O", 0.3067, 0.9954, 0.8415], ["O", 0.5256, 0.188, 0.7713], ["Mg", 0.9716, 0.9909, 0.8904], ["O", 0.3167, 0.4891, 0.915], ["Mg", 0.328, 0.1507, 0.7692], ["O", 0.1762, 0.3408, 0.6311], ["Mg", 0.096, 0.226, 0.7728], ["O", 0.3282, 0.6572, 0.9656], ["O", 0.6674, 0.5169, 0.6878], ["O", 0.7541, 0.1411, 0.7595], ["Y", 0.0171, 0.8521, 0.9423], ["Mg", 0.3112, 0.176, 0.7092], ["O", 0.5147, 0.9311, 0.7224], ["Mg", 0.3218, 0.3285, 0.9364], ["O", 0.0513, 0.3285, 0.7406], ["Y", 0.5056, 0.1823, 0.9313], ["O", 0.8508, 0.476, 0.7919], ["O", 0.8164, 0.4611, 0.9117], ["Mg", 0.4979, 0.0353, 0.8578], ["O", 0.3391, 0.1753, 0.6313], ["Mg", 0.8958, 0.608, 0.8265], ["O", 0.3157, 0.8399, 0.6773], ["Y", 0.0096, 0.6191, 0.8877], ["Mg", 0.2823, 0.6478, 0.771], ["O", 0.9409, 0.3378, 0.8597], ["O", 0.1064, 0.4887, 0.6811], ["O", 0.4767, 0.1647, 0.6909], ["Mg", 0.8615, 0.1509, 0.8321], ["O", 0.9592, 0.0339, 0.7491], ["O", 0.6757, 0.867, 0.6329], ["O", 0.1697, 0.0324, 0.6794], ["Mg", 0.6723, 0.9697, 0.9399], ["O", 0.0041, 0.2902, 0.8029], ["O", 0.7414, 0.4695, 0.8524], ["Mg", 0.8602, 0.3534, 0.9425], ["O", 0.655, 0.1482, 0.8283], ["O", 0.5157, 0.711, 0.6841], ["O", 0.3237, 0.6796, 0.631], ["Mg", 0.0605, 0.5011, 0.7217], ["O", 0.509, 0.4449, 0.8101], ["Mg", 0.2867, 0.8101, 0.8305], ["O", 0.0025, 0.517, 0.631], ["O", 0.5096, 0.4997, 0.9636], ["Mg", 0.3375, 0.8096, 0.94], ["O", 0.4936, 0.0158, 0.6323], ["Mg", 0.8522, 0.0304, 0.6541], ["Mg", 0.6012, 0.5018, 0.8758], ["Mg", 0.5992, 0.0169, 0.7913], ["O", 0.9496, 0.7901, 0.8045], ["O", 0.7144, 0.9238, 0.8107], ["Y", 0.115, 0.3119, 0.8843], ["O", 0.8669, 0.7196, 0.7431], ["Mg", 0.088, 0.4599, 0.8301], ["Y", 0.2758, 0.8325, 0.7222], ["Mg", 0.7617, 0.3158, 0.8771], ["O", 0.0111, 0.5049, 0.9654], ["O", 0.1693, 0.3307, 0.9647], ["O", 0.4488, 0.8242, 0.8564], ["O", 0.8343, 0.6657, 0.9634], ["Mg", 0.9951, 0.1663, 0.9415], ["O", 0.5016, 0.5134, 0.6329], ["Mg", 0.3578, 0.6483, 0.8867], ["Y", 0.8758, 0.3463, 0.6637], ["Y", 0.8062, 0.8482, 0.7762], ["O", 0.6739, 0.3311, 0.9634], ["O", 0.238, 0.0064, 0.7376], ["O", 0.1614, 0.8445, 0.631], ["Y", 0.6328, 0.3298, 0.8097], ["O", 0.7845, 0.1197, 0.6878], ["Y", 0.5258, 0.3422, 0.6608], ["Mg", 0.685, 0.4994, 0.9405], ["O", 0.0241, 0.7235, 0.6914], ["Mg", 0.9624, 0.666, 0.7715], ["O", 0.8069, 0.9857, 0.9081], ["O", 0.0008, 0.3332, 0.9196], ["Mg", 0.3023, 0.3714, 0.8205], ["O", 0.9935, 0.816, 0.8954], ["O", 0.5865, 0.6991, 0.7626], ["O", 0.8372, 0.3945, 0.7159], ["Mg", 0.14, 0.6789, 0.6576], ["O", 0.3117, 0.5181, 0.794], ["O", 0.2105, 0.1728, 0.8003], ["Mg", 0.3214, 0.0042, 0.6554], ["O", 0.6545, 0.8158, 0.9652], ["O", 0.0889, 0.6477, 0.8394], ["Mg", 0.0114, 0.8595, 0.6543], ["Mg", 0.8359, 0.579, 0.7111], ["O", 0.8488, 0.1828, 0.631], ["O", 0.6901, 0.3438, 0.6328], ["Mg", 0.6351, 0.8579, 0.8847], ["Mg", 0.4583, 0.4916, 0.7709], ["O", 0.1146, 0.6529, 0.7532], ["Y", 0.0118, 0.91, 0.7162], ["O", 0.8656, 0.8895, 0.6807], ["O", 0.331, 0.3114, 0.7465], ["O", 0.3401, 0.1756, 0.9625], ["Y", 0.6874, 0.6936, 0.6621], ["O", 0.9928, 0.0093, 0.9657], ["O", 0.1881, 0.838, 0.9637], ["O", 0.01, 0.0952, 0.8534], ["O", 0.3087, 0.6065, 0.7295], ["O", 0.4023, 0.8229, 0.7954], ["Mg", 0.5158, 0.7419, 0.7264], ["Mg", 0.4849, 0.6504, 0.943], ["Y", 0.3122, 0.5238, 0.6621], ["Y", 0.5105, 0.7093, 0.8227], ["O", 0.8483, 0.6966, 0.6313], ["O", 0.0092, 0.0226, 0.6309], ["O", 0.1988, 0.6709, 0.9103], ["Mg", 0.1649, 0.4988, 0.9406], ["Mg", 0.2471, 0.4002, 0.7225], ["O", 0.3039, 0.3329, 0.6853], ["Y", 0.5435, 0.9224, 0.6707], ["O", 0.502, 0.9981, 0.9615]]}, "structure_after_r2scan": {"lattice_angstrom": [[9.228, 5.328, 0.0], [-9.228, 5.328, 0.0], [0.0, 0.0, 46.011]], "sites_fractional": [["Si", 0.9987, 0.503, 0.5955], ["Si", 0.1634, 0.8346, 0.595], ["Si", 0.9991, 0.0035, 0.5946], ["Si", 0.1655, 0.3349, 0.5954], ["Si", 0.3302, 0.6701, 0.5959], ["Si", 0.3323, 0.1669, 0.595], ["Si", 0.4976, 0.5021, 0.5963], ["Si", 0.6645, 0.8392, 0.5963], ["Si", 0.4974, 0.0027, 0.5968], ["Si", 0.6711, 0.3358, 0.5967], ["Si", 0.8339, 0.6709, 0.5957], ["Si", 0.835, 0.1702, 0.5953], ["C", 0.1649, 0.669, 0.5818], ["C", 0.3318, 0.001, 0.5819], ["C", 0.1669, 0.169, 0.5816], ["C", 0.3326, 0.5029, 0.5824], ["C", 0.4982, 0.8363, 0.5827], ["C", 0.5014, 0.3356, 0.5833], ["C", 0.6647, 0.6699, 0.5832], ["C", 0.832, 0.0021, 0.5819], ["C", 0.6662, 0.1679, 0.5827], ["C", 0.8324, 0.503, 0.5821], ["C", 0.9989, 0.8366, 0.5815], ["C", 0.0002, 0.3365, 0.5818], ["Si", 0.1663, 0.6669, 0.5409], ["Si", 0.3331, 0.9999, 0.541], ["Si", 0.1667, 0.1669, 0.5407], ["Si", 0.3332, 0.5006, 0.5412], ["Si", 0.4997, 0.8339, 0.5413], ["Si", 0.5006, 0.3338, 0.5414], ["Si", 0.666, 0.6672, 0.5414], ["Si", 0.8328, 0.0, 0.5409], ["Si", 0.6664, 0.1667, 0.5413], ["Si", 0.833, 0.5003, 0.5411], ["Si", 0.9998, 0.8338, 0.5407], ["Si", 0.0001, 0.3339, 0.5409], ["C", 0.1667, 0.5, 0.5273], ["C", 0.3333, 0.8333, 0.5273], ["C", 0.1667, 1.0, 0.5273], ["C", 0.3333, 0.3333, 0.5273], ["C", 0.5, 0.6667, 0.5273], ["C", 0.5, 0.1667, 0.5273], ["C", 0.6667, 0.5, 0.5273], ["C", 0.8333, 0.8333, 0.5273], ["C", 0.6667, 1.0, 0.5273], ["C", 0.8333, 0.3333, 0.5273], ["C", 0.0, 0.6667, 0.5273], ["C", 0.0, 0.1667, 0.5273], ["Si", 0.1667, 0.5, 0.4862], ["Si", 0.3333, 0.8333, 0.4862], ["Si", 0.1667, 1.0, 0.4862], ["Si", 0.3333, 0.3333, 0.4862], ["Si", 0.5, 0.6667, 0.4862], ["Si", 0.5, 0.1667, 0.4862], ["Si", 0.6667, 0.5, 0.4862], ["Si", 0.8333, 0.8333, 0.4862], ["Si", 0.6667, 1.0, 0.4862], ["Si", 0.8333, 0.3333, 0.4862], ["Si", 0.0, 0.6667, 0.4862], ["Si", 0.0, 0.1667, 0.4862], ["C", 0.1667, 0.6667, 0.4725], ["C", 0.3333, 0.0, 0.4725], ["C", 0.1667, 0.1667, 0.4725], ["C", 0.3333, 0.5, 0.4725], ["C", 0.5, 0.8333, 0.4725], ["C", 0.5, 0.3333, 0.4725], ["C", 0.6667, 0.6667, 0.4725], ["C", 0.8333, 0.0, 0.4725], ["C", 0.6667, 0.1667, 0.4725], ["C", 0.8333, 0.5, 0.4725], ["C", 0.0, 0.8333, 0.4725], ["C", 0.0, 0.3333, 0.4725], ["Si", 0.1667, 0.6667, 0.4314], ["Si", 0.3333, 0.0, 0.4314], ["Si", 0.1667, 0.1667, 0.4314], ["Si", 0.3333, 0.5, 0.4314], ["Si", 0.5, 0.8333, 0.4314], ["Si", 0.5, 0.3333, 0.4314], ["Si", 0.6667, 0.6667, 0.4314], ["Si", 0.8333, 0.0, 0.4314], ["Si", 0.6667, 0.1667, 0.4314], ["Si", 0.8333, 0.5, 0.4314], ["Si", 0.0, 0.8333, 0.4314], ["Si", 0.0, 0.3333, 0.4314], ["C", 1.0, 0.5, 0.4179], ["C", 0.1667, 0.8333, 0.4179], ["C", 0.0, 0.0, 0.4179], ["C", 0.1667, 0.3333, 0.4179], ["C", 0.3333, 0.6667, 0.4179], ["C", 0.3333, 0.1667, 0.4179], ["C", 0.5, 0.5, 0.4179], ["C", 0.6667, 0.8333, 0.4179], ["C", 0.5, 1.0, 0.4179], ["C", 0.6667, 0.3333, 0.4179], ["C", 0.8333, 0.6667, 0.4179], ["C", 0.8333, 0.1667, 0.4179], ["Si", 1.0, 0.5, 0.3767], ["Si", 0.1667, 0.8333, 0.3767], ["Si", 0.0, 0.0, 0.3767], ["Si", 0.1667, 0.3333, 0.3767], ["Si", 0.3333, 0.6667, 0.3767], ["Si", 0.3333, 0.1667, 0.3767], ["Si", 0.5, 0.5, 0.3767], ["Si", 0.6667, 0.8333, 0.3767], ["Si", 0.5, 1.0, 0.3767], ["Si", 0.6667, 0.3333, 0.3767], ["Si", 0.8333, 0.6667, 0.3767], ["Si", 0.8333, 0.1667, 0.3767], ["C", 0.1667, 0.6667, 0.363], ["C", 0.3333, 0.0, 0.363], ["C", 0.1667, 0.1667, 0.363], ["C", 0.3333, 0.5, 0.363], ["C", 0.5, 0.8333, 0.363], ["C", 0.5, 0.3333, 0.363], ["C", 0.6667, 0.6667, 0.363], ["C", 0.8333, 0.0, 0.363], ["C", 0.6667, 0.1667, 0.363], ["C", 0.8333, 0.5, 0.363], ["C", 0.0, 0.8333, 0.363], ["C", 0.0, 0.3333, 0.363], ["H", 0.1667, 0.6667, 0.3397], ["H", 0.3333, 0.0, 0.3397], ["H", 0.1667, 0.1667, 0.3397], ["H", 0.3333, 0.5, 0.3397], ["H", 0.5, 0.8333, 0.3397], ["H", 0.5, 0.3333, 0.3397], ["H", 0.6667, 0.6667, 0.3397], ["H", 0.8333, 0.0, 0.3397], ["H", 0.6667, 0.1667, 0.3397], ["H", 0.8333, 0.5, 0.3397], ["H", 0.0, 0.8333, 0.3397], ["H", 0.0, 0.3333, 0.3397], ["Si", 0.0016, 0.4974, 0.9998], ["Si", 0.171, 0.8318, 0.9993], ["Si", 0.9981, 0.9973, 0.0019], ["Si", 0.1677, 0.3288, 0.0005], ["Si", 0.3312, 0.6616, 0.0012], ["Si", 0.3338, 0.1655, 0.9985], ["Si", 0.5042, 0.4991, 0.0004], ["Si", 0.6651, 0.8276, 0.9995], ["Si", 0.4999, 0.9962, 0.9981], ["Si", 0.6679, 0.3298, 0.0004], ["Si", 0.8349, 0.6647, 0.999], ["Si", 0.8304, 0.1594, 0.9997], ["C", 0.1664, 0.6647, 0.0139], ["C", 0.3356, 0.9996, 0.0123], ["C", 0.1681, 0.1635, 0.0139], ["C", 0.335, 0.4966, 0.0138], ["C", 0.4991, 0.831, 0.0132], ["C", 0.5009, 0.3306, 0.0132], ["C", 0.6694, 0.6648, 0.0137], ["C", 0.8303, 0.9954, 0.0141], ["C", 0.6655, 0.1622, 0.0129], ["C", 0.834, 0.4979, 0.0131], ["C", 0.0023, 0.8305, 0.013], ["C", 0.999, 0.3284, 0.0133], ["Si", 0.1664, 0.6665, 0.0547], ["Si", 0.3339, 0.0001, 0.0541], ["Si", 0.1674, 0.1663, 0.0548], ["Si", 0.3337, 0.4993, 0.0548], ["Si", 0.4999, 0.8334, 0.0544], ["Si", 0.4999, 0.3327, 0.0545], ["Si", 0.6673, 0.6664, 0.0546], ["Si", 0.8322, 0.9992, 0.0548], ["Si", 0.6661, 0.1654, 0.0544], ["Si", 0.8333, 0.4998, 0.0544], ["Si", 0.0004, 0.8323, 0.0544], ["Si", 0.9995, 0.3321, 0.0544], ["C", 0.1667, 0.5, 0.0683], ["C", 0.3333, 0.8333, 0.0683], ["C", 0.1667, 1.0, 0.0683], ["C", 0.3333, 0.3333, 0.0683], ["C", 0.5, 0.6667, 0.0683], ["C", 0.5, 0.1667, 0.0683], ["C", 0.6667, 0.5, 0.0683], ["C", 0.8333, 0.8333, 0.0683], ["C", 0.6667, 1.0, 0.0683], ["C", 0.8333, 0.3333, 0.0683], ["C", 0.0, 0.6667, 0.0683], ["C", 0.0, 0.1667, 0.0683], ["Si", 0.1667, 0.5, 0.1094], ["Si", 0.3333, 0.8333, 0.1094], ["Si", 0.1667, 1.0, 0.1094], ["Si", 0.3333, 0.3333, 0.1094], ["Si", 0.5, 0.6667, 0.1094], ["Si", 0.5, 0.1667, 0.1094], ["Si", 0.6667, 0.5, 0.1094], ["Si", 0.8333, 0.8333, 0.1094], ["Si", 0.6667, 1.0, 0.1094], ["Si", 0.8333, 0.3333, 0.1094], ["Si", 0.0, 0.6667, 0.1094], ["Si", 0.0, 0.1667, 0.1094], ["C", 0.1667, 0.6667, 0.1232], ["C", 0.3333, 0.0, 0.1232], ["C", 0.1667, 0.1667, 0.1232], ["C", 0.3333, 0.5, 0.1232], ["C", 0.5, 0.8333, 0.1232], ["C", 0.5, 0.3333, 0.1232], ["C", 0.6667, 0.6667, 0.1232], ["C", 0.8333, 0.0, 0.1232], ["C", 0.6667, 0.1667, 0.1232], ["C", 0.8333, 0.5, 0.1232], ["C", 0.0, 0.8333, 0.1232], ["C", 0.0, 0.3333, 0.1232], ["Si", 0.1667, 0.6667, 0.1642], ["Si", 0.3333, 0.0, 0.1642], ["Si", 0.1667, 0.1667, 0.1642], ["Si", 0.3333, 0.5, 0.1642], ["Si", 0.5, 0.8333, 0.1642], ["Si", 0.5, 0.3333, 0.1642], ["Si", 0.6667, 0.6667, 0.1642], ["Si", 0.8333, 0.0, 0.1642], ["Si", 0.6667, 0.1667, 0.1642], ["Si", 0.8333, 0.5, 0.1642], ["Si", 0.0, 0.8333, 0.1642], ["Si", 0.0, 0.3333, 0.1642], ["C", 1.0, 0.5, 0.1777], ["C", 0.1667, 0.8333, 0.1777], ["C", 0.0, 0.0, 0.1777], ["C", 0.1667, 0.3333, 0.1777], ["C", 0.3333, 0.6667, 0.1777], ["C", 0.3333, 0.1667, 0.1777], ["C", 0.5, 0.5, 0.1777], ["C", 0.6667, 0.8333, 0.1777], ["C", 0.5, 1.0, 0.1777], ["C", 0.6667, 0.3333, 0.1777], ["C", 0.8333, 0.6667, 0.1777], ["C", 0.8333, 0.1667, 0.1777], ["Si", 1.0, 0.5, 0.2189], ["Si", 0.1667, 0.8333, 0.2189], ["Si", 0.0, 0.0, 0.2189], ["Si", 0.1667, 0.3333, 0.2189], ["Si", 0.3333, 0.6667, 0.2189], ["Si", 0.3333, 0.1667, 0.2189], ["Si", 0.5, 0.5, 0.2189], ["Si", 0.6667, 0.8333, 0.2189], ["Si", 0.5, 1.0, 0.2189], ["Si", 0.6667, 0.3333, 0.2189], ["Si", 0.8333, 0.6667, 0.2189], ["Si", 0.8333, 0.1667, 0.2189], ["C", 0.1667, 0.6667, 0.2326], ["C", 0.3333, 0.0, 0.2326], ["C", 0.1667, 0.1667, 0.2326], ["C", 0.3333, 0.5, 0.2326], ["C", 0.5, 0.8333, 0.2326], ["C", 0.5, 0.3333, 0.2326], ["C", 0.6667, 0.6667, 0.2326], ["C", 0.8333, 0.0, 0.2326], ["C", 0.6667, 0.1667, 0.2326], ["C", 0.8333, 0.5, 0.2326], ["C", 0.0, 0.8333, 0.2326], ["C", 0.0, 0.3333, 0.2326], ["H", 0.1667, 0.6667, 0.2559], ["H", 0.3333, 0.0, 0.2559], ["H", 0.1667, 0.1667, 0.2559], ["H", 0.3333, 0.5, 0.2559], ["H", 0.5, 0.8333, 0.2559], ["H", 0.5, 0.3333, 0.2559], ["H", 0.6667, 0.6667, 0.2559], ["H", 0.8333, 0.0, 0.2559], ["H", 0.6667, 0.1667, 0.2559], ["H", 0.8333, 0.5, 0.2559], ["H", 0.0, 0.8333, 0.2559], ["H", 0.0, 0.3333, 0.2559], ["Mg", 0.1705, 0.1683, 0.652], ["O", 0.5823, 0.6543, 0.8628], ["O", 0.5462, 0.1046, 0.8911], ["Y", 0.6057, 0.1506, 0.7265], ["Mg", 0.8557, 0.1013, 0.726], ["O", 0.5199, 0.3774, 0.9133], ["O", 0.4787, 0.7923, 0.9162], ["O", 0.8212, 0.1476, 0.9634], ["O", 0.0666, 0.0639, 0.9114], ["O", 0.2147, 0.4018, 0.8539], ["Y", 0.0799, 0.9465, 0.8277], ["Mg", 0.8842, 0.2958, 0.7723], ["O", 0.266, 0.9411, 0.8409], ["O", 0.5026, 0.1489, 0.7698], ["Mg", 0.9005, 0.9158, 0.8868], ["O", 0.3246, 0.4885, 0.9177], ["Mg", 0.3062, 0.1157, 0.7685], ["O", 0.1698, 0.3288, 0.6309], ["Mg", 0.0728, 0.1849, 0.7712], ["O", 0.3227, 0.6515, 0.9657], ["O", 0.6479, 0.5, 0.6876], ["O", 0.7324, 0.108, 0.758], ["Y", 0.0207, 0.8586, 0.9386], ["Mg", 0.2947, 0.149, 0.7086], ["O", 0.4975, 0.9006, 0.7228], ["Mg", 0.3486, 0.3496, 0.9402], ["O", 0.0278, 0.2925, 0.7393], ["Y", 0.507, 0.1797, 0.9314], ["O", 0.8265, 0.4333, 0.7907], ["O", 0.7897, 0.4065, 0.911], ["Mg", 0.4578, 0.9925, 0.8565], ["O", 0.3294, 0.1618, 0.6311], ["Mg", 0.873, 0.5627, 0.8259], ["O", 0.3003, 0.8207, 0.6778], ["Y", 0.9793, 0.5751, 0.8885], ["Mg", 0.2541, 0.6062, 0.7708], ["O", 0.8955, 0.2717, 0.858], ["O", 0.0936, 0.4689, 0.6812], ["O", 0.4614, 0.1434, 0.6899], ["Mg", 0.8226, 0.0945, 0.8293], ["O", 0.9351, 0.9965, 0.7483], ["O", 0.6666, 0.8538, 0.6327], ["O", 0.1545, 0.0137, 0.6791], ["Mg", 0.6583, 0.9591, 0.9374], ["O", 0.9771, 0.2428, 0.8018], ["O", 0.7153, 0.4296, 0.8515], ["Mg", 0.8568, 0.3325, 0.943], ["O", 0.6147, 0.1014, 0.8269], ["O", 0.5028, 0.6897, 0.684], ["O", 0.3211, 0.6708, 0.6315], ["Mg", 0.0347, 0.4654, 0.7212], ["O", 0.4775, 0.3943, 0.8082], ["Mg", 0.2523, 0.7595, 0.8296], ["O", 0.9954, 0.5041, 0.6308], ["O", 0.5137, 0.5023, 0.9645], ["Mg", 0.3221, 0.7969, 0.9397], ["O", 0.4856, 0.0039, 0.6324], ["Mg", 0.8402, 0.0153, 0.6537], ["Mg", 0.593, 0.4859, 0.8757], ["Mg", 0.5662, 0.982, 0.7884], ["O", 0.9216, 0.7434, 0.8035], ["O", 0.6886, 0.8908, 0.8081], ["Y", 0.0523, 0.2315, 0.8823], ["O", 0.8461, 0.687, 0.7421], ["Mg", 0.0538, 0.4029, 0.8309], ["Y", 0.2614, 0.8004, 0.7227], ["Mg", 0.7261, 0.2686, 0.8753], ["O", 0.0058, 0.4922, 0.9647], ["O", 0.171, 0.3226, 0.9649], ["O", 0.4138, 0.7782, 0.8553], ["O", 0.8392, 0.6665, 0.9628], ["Mg", 0.0006, 0.1552, 0.9439], ["O", 0.494, 0.5009, 0.6328], ["Mg", 0.3233, 0.6152, 0.888], ["Y", 0.8624, 0.3315, 0.6627], ["Y", 0.7844, 0.8098, 0.775], ["O", 0.6738, 0.3273, 0.9641], ["O", 0.2194, 0.9737, 0.7367], ["O", 0.1545, 0.8339, 0.6308], ["Y", 0.6072, 0.2898, 0.8087], ["O", 0.7605, 0.0954, 0.6874], ["Y", 0.5119, 0.3253, 0.6604], ["Mg", 0.6899, 0.4955, 0.9411], ["O", 0.0017, 0.6992, 0.6892], ["Mg", 0.9335, 0.6222, 0.7701], ["O", 0.7672, 0.9711, 0.9011], ["O", 0.0009, 0.3132, 0.9194], ["Mg", 0.2747, 0.3274, 0.8204], ["O", 0.9315, 0.75, 0.8954], ["O", 0.5629, 0.6602, 0.7633], ["O", 0.8169, 0.3691, 0.7138], ["Mg", 0.127, 0.6645, 0.6571], ["O", 0.2875, 0.4832, 0.7955], ["O", 0.1827, 0.129, 0.7993], ["Mg", 0.3119, 0.9896, 0.6557], ["O", 0.6527, 0.8162, 0.9643], ["O", 0.0595, 0.5928, 0.8402], ["Mg", 0.0012, 0.8462, 0.6535], ["Mg", 0.8171, 0.553, 0.7095], ["O", 0.8435, 0.1719, 0.6309], ["O", 0.6825, 0.3355, 0.6327], ["Mg", 0.5937, 0.8279, 0.8818], ["Mg", 0.4283, 0.4527, 0.7707], ["O", 0.0905, 0.616, 0.7522], ["Y", 0.9968, 0.8798, 0.7154], ["O", 0.8525, 0.8754, 0.6809], ["O", 0.3009, 0.2743, 0.7462], ["O", 0.3415, 0.1764, 0.9623], ["Y", 0.6775, 0.6783, 0.6614], ["O", 0.9896, 0.9977, 0.9668], ["O", 0.1819, 0.836, 0.9631], ["O", 0.9616, 0.0292, 0.8506], ["O", 0.2934, 0.5732, 0.7301], ["O", 0.3722, 0.7845, 0.7941], ["Mg", 0.4988, 0.7106, 0.7265], ["Mg", 0.4821, 0.65, 0.9433], ["Y", 0.3008, 0.5076, 0.6619], ["Y", 0.4923, 0.6802, 0.8204], ["O", 0.8407, 0.6858, 0.631], ["O", 0.9999, 0.0104, 0.6306], ["O", 0.1762, 0.6502, 0.9105], ["Mg", 0.1613, 0.4844, 0.9404], ["Mg", 0.2251, 0.3685, 0.7213], ["O", 0.2918, 0.3129, 0.6848], ["Y", 0.5271, 0.8981, 0.6697], ["O", 0.4994, 0.9943, 0.9612]]}, "definitions": "The barrier for holes is the channel's valence edge less the insulator's, and that for electrons is the insulator's conduction edge less the channel's. By our own rule, the glass's valence edge passes over one filled level for every 20 anions, which in oxides usually puts it 0.2 to 0.7 eV under the highest, and with nitrogen can put it further. Its conduction edge passes over up to as many empty levels that are spread over fewer than ten atoms.", "run_times": ["r²SCAN and HSE06 on the channel's crystal (8 atoms): 8 s on 16 vCPUs (Intel Xeon).", "melt, quench and vibrations of the glass with PET-MAD, 6 runs (116 atoms): 1,567 to 2,259 s each on 4 vCPUs (AMD EPYC).", "r²SCAN relaxation of the glass in the DFT code, 6 runs (116 atoms): 139 to 597 s each on 16 vCPUs (AMD EPYC, Intel Xeon).", "levels of the glass in the DFT code, once with HSE06 and twice with dielectric-dependent PBE0, 6 runs (116 atoms): 293 to 658 s each on 16 vCPUs (AMD EPYC, Intel Xeon).", "melt and quench of the insulator on the channel with PET-MAD, 10 runs (294 atoms): 910 to 2,011 s each on 16 vCPUs (AMD EPYC, Intel Xeon).", "r²SCAN relaxation of the stack in the DFT code, 10 runs (390 atoms): 191 to 438 s each on 16 vCPUs (AMD EPYC, Intel Xeon)."]}